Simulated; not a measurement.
{"formula": "Bi2Se3", "space_group": "Pnma", "property": "point defect", "of": {"defect": "interstitial Se"}, "method": {"name": "HSE06 supercell at one k-point, with the atoms held where r²SCAN+rVV10 left them after a search in PBEsol, and corrected for its size", "program": "VASP 6.6.1, with our DFT code for the band gap and the permittivities, and pydefect 0.10.1 for the correction", "known_error": "This sort of defect wasn't checked systematically, but donors' levels deeper than 0.1 eV were 0.3 eV from measured ones on average, and anion vacancies' 0.5 eV."}, "notes": ["Charges from +4 to −2 were calculated, in a supercell of 60 atoms whose images lie 11.5 Å apart. There, at one mean-value k-point, away from Γ, VASP relaxed 28 defect structures with PBEsol, and then, with r²SCAN+rVV10, the best at each charge that the defect held. A relaxation stops, often at its first step in the second functional, once it is predicted to gain under 4 meV more in the first or 8 meV in the second, and that gain is counted. One that runs out of steps may have up to 50 meV left. The size correction (after Kumagai and Oba) uses a static permittivity of 19 to 109 by axis.", "Only its likeliest places were calculated, so a lower one may have been missed. Only the nearest neighbours are listed, so longer bonds may be left out.", "The remaining notes are on the crystal's structure and ground state.", "A real form can lie above another if it is made at high pressure or temperature. DFT can also misrank two forms, as r²SCAN puts rutile above anatase, and hcp Co above bcc.", "Without spin–orbit coupling, the gap in r²SCAN+rVV10 of a compound of Pb, Bi or Po can be far wider than the real one, as it is in PbTe and Bi₂Te₃.", "With spin–orbit coupling a gap in r²SCAN+rVV10 is usually too narrow, so it needn't be nearer the real one than the gap without."], "caution": "The crystal's structure or ground state is in some doubt; see the notes after the results.", "structure": {"cell": {"a": 11.963, "b": 4.121, "c": 11.541}, "sites": [["Bi", "4c", 0.0147, 0.25, 0.171], ["Bi", "4c", 0.3449, 0.25, 0.9614], ["Se", "4c", 0.0534, 0.25, 0.633], ["Se", "4c", 0.2161, 0.25, 0.3027], ["Se", "4c", 0.3745, 0.25, 0.5531]], "relaxed_in": "r²SCAN+rVV10", "starting_structure": "a measured one from the Crystallography Open Database"}, "values": {"host_band_gap_eV": 1.53, "stable_charges": [4, 2, 0, -2], "further_charges_may_be_stable": true, "transition_levels": [{"charges": "+4/+2", "above_valence_band_eV": 0.27, "below_conduction_band_eV": 1.26}, {"charges": "+2/0", "above_valence_band_eV": 0.72, "below_conduction_band_eV": 0.81}, {"charges": "0/-2", "above_valence_band_eV": 1.34, "below_conduction_band_eV": 0.19}]}, "ground_state": {"method": "r²SCAN+rVV10", "program": "our DFT code", "energy_above_hull_meV_per_atom": 11, "magnetic_order": "none"}, "notes_on_the_results": {"notes": ["VASP then ran HSE06 on seven of the defect's structures and on the perfect cell, with the atoms held. Those are the states that were stable in r²SCAN or might become so, and the hybrid hasn't tested any other charge. The valence-band top is the perfect cell's highest level, moved by r²SCAN's step from its k-point to the true top, and the gap of 1.5 eV is HSE06's by our DFT code. These values leave out spin–orbit coupling, which narrows the ground state's gap by 0.48 eV.", "As the Fermi level rises through the gap, the defect's charge goes from +4 to +2, then 0, then −2. (+4/+2) lies 0.27 eV above the valence-band top and 1.26 eV below the conduction-band bottom. It takes more than one electron at once, but there the charge +3 lies 0.01 eV higher, so near that a negative U isn't shown. (+2/0) lies 0.72 eV above the valence-band top and 0.81 eV below the conduction-band bottom. It takes more than one electron at once (negative U), and there the charge +1 lies 0.34 eV higher. (0/−2) lies 1.34 eV above the valence-band top and 0.19 eV below the conduction-band bottom. It takes more than one electron at once (negative U), and there the charge −1 lies 0.41 eV higher.", "Counting from the valence-band top, the study from r²SCAN+rVV10's energies, in the same gap, has (+4/+2) at 0.21 eV; (+2/0) at 0.66 eV; (0/−2) at 1.26 eV.", "At a charge of −2, it has 3 Bi at 2.79 to 2.84 Å and 3 Se at 2.87 to 3.02 Å. At a charge of 0, it has 1 Se at 2.36 Å and 1 Bi at 2.76 Å, and one Se atom has moved 0.7 Å away from it. At a charge of +2, it has 2 Se at 2.41 to 2.50 Å, and one Se atom has moved 0.7 Å away from it. At a charge of +4, it has 3 Se at 2.40 to 2.92 Å and 1 Bi at 2.83 Å, and one Se atom has moved 0.8 Å away from it.", "That near the valence-band top, and at so high a charge, (+4/+2) may not lie in the gap at all, given the error of the correction for the cell's size. That near the conduction-band bottom, and at so high a charge, (0/−2) may not lie in the gap at all, given the error of the correction for the cell's size. The search stops at a charge of +4, though the defect has more electrons to lose. So a level may be missing where the Fermi level is low.", "The remaining notes are on the crystal's structure and ground state.", "The crystal lies 11 meV per atom above another structure of this formula, a measured one (COD 9011965) in space group R-3m.", "The ground state's band edges weren't searched for again with spin–orbit coupling, so its gap with that may be too wide."]}, "run_times": {"this_property": ["Our DFT code, r²SCAN single point (20 atoms, 20 k-points): 21 s on 4 vCPUs (AMD EPYC).", "Our DFT code, r²SCAN single point (20 atoms, 84 k-points): 16 s on 16 vCPUs (AMD EPYC).", "Our DFT code, r²SCAN single point with band energies, 4 runs (20 atoms, 20 k-points): from 13 s (bands at 22 k-points) to 20 s (bands at 55 k-points) on 16 vCPUs (AMD EPYC), summing to 68 s.", "Our DFT code, r²SCAN single point with band energies (20 atoms, 32 k-points, bands at 4 k-points): 22 s on 4 vCPUs (AMD EPYC).", "Our DFT code, HSE06 single point with band energies (20 atoms, 32 k-points, bands at 5 k-points): 4.8 min on 32 vCPUs (AMD EPYC).", "Our DFT code, r²SCAN DFPT Γ-point phonons, permittivity and Born charges with their ground state (20 atoms, 40 k-points, further k-points of its own for the field's response): 4.8 min on 16 vCPUs (AMD EPYC).", "pydefect, finite-size charge corrections, 34 runs: 2 to 4 s each on 4 vCPUs, summing to 72 s.", "Its runs, timed or not, include those on the perfect crystal, and the semilocal search for the defect's structures."]}}